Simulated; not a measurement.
{"formula": "BaTeO4", "space_group": "P2_1/c", "property": "Seebeck coefficient against doping and temperature", "of": {"carriers": "electrons"}, "method": {"name": "Boltzmann equation at a constant relaxation time, on r²SCAN's bands with spin–orbit coupling", "program": "The DFT code and BoltzTraP2 26.3.1", "known_error": "In our only tests with gaps over 1 eV in r²SCAN, on three oxides and TiCoSb, whose gaps reach 2.2 eV, it fell short of all 14 measured coefficients, typically by a third. Our checks add no k-points between the lines that a note describes, so a value can occasionally be off by several times what they show, above all where many bands cross near an edge, as in a supercell."}, "notes": ["Each mass is that of one parabolic band with as many electrons and the same conductivity or Seebeck coefficient.", "The values without an axis are for grains of all orientations side by side. In so low a symmetry the axes are the conductivity's principal ones, which are found anew at each doping and temperature.", "While one sign of carrier conducts, the coefficient depends on how the relaxation time changes with energy, and not on its length. The second set of values has scattering in proportion to the density of states, which in doped crystals missed measurements by more, nearly always falling short, and sometimes had the wrong sign.", "The highest power factor is sought among the dopings of 10¹⁷ to 10²¹ per cm³ that give the coefficient the carriers' own sign, and leave the Fermi level within 0.5 eV of the gap.", "Doping only moves the Fermi level in the static crystal's bands, which is crude at 10²¹ per cm³. Phonon drag and polarons are left out, and whether the crystal can be so doped or so heated isn't calculated.", "The remaining notes are on the crystal's structure and ground state.", "The gap in r²SCAN is typically 20 to 30% too narrow, by our tests."], "values": {"net_doping_per_cm3": [1e+18, 1e+19, 1e+20, 1e+21], "seebeck_coefficient_microvolt_per_K": {"300 K": [-425, -233, -81, -19], "600 K": [-517, -321, -142, -36], "900 K": [-571, -374, -187, -53]}, "seebeck_coefficient_with_scattering_by_density_of_states_microvolt_per_K": {"300 K": [-376, -187, -48, 6], "600 K": [-463, -268, -94, 11], "900 K": [-513, -316, -130, 7]}, "seebeck_coefficient_by_axis_microvolt_per_K": {"best conducting": {"300 K": [-425, -233, -82, -24], "600 K": [-519, -323, -145, -48], "900 K": [-577, -380, -194, -73]}, "second": {"300 K": [-425, -233, -81, -14], "600 K": [-516, -320, -141, -24], "900 K": [-567, -370, -181, -34]}, "third": {"300 K": [-424, -232, -79, -16], "600 K": [-515, -319, -140, -28], "900 K": [-568, -371, -184, -39]}}, "conductivity_over_relaxation_time_1e18_per_ohm_m_s": {"300 K": [0.046, 0.46, 4.2, 25], "600 K": [0.043, 0.42, 4.0, 24], "900 K": [0.039, 0.39, 3.6, 23]}, "conductivity_over_relaxation_time_by_axis_1e18_per_ohm_m_s": {"best conducting": {"300 K": [0.053, 0.53, 4.9, 33], "600 K": [0.049, 0.49, 4.6, 32], "900 K": [0.046, 0.46, 4.3, 31]}, "second": {"300 K": [0.047, 0.47, 4.3, 22], "600 K": [0.043, 0.43, 4.0, 21], "900 K": [0.039, 0.39, 3.6, 19]}, "third": {"300 K": [0.039, 0.38, 3.5, 20], "600 K": [0.035, 0.35, 3.3, 19], "900 K": [0.032, 0.32, 3.0, 17]}}, "fermi_level_above_the_conduction_band_bottom_eV": {"300 K": [-0.06, 0.0, 0.12, 0.47], "600 K": [-0.18, -0.06, 0.1, 0.45], "900 K": [-0.33, -0.15, 0.06, 0.43]}, "conductivity_mass_in_electron_masses": {"300 K": [0.61, 0.62, 0.67, 1.1], "600 K": [0.66, 0.66, 0.71, 1.2], "900 K": [0.72, 0.73, 0.77, 1.2]}, "seebeck_mass_in_electron_masses": {"300 K": [0.59, 0.59, 0.61, 0.62], "600 K": [0.6, 0.6, 0.61, 0.61], "900 K": [0.61, 0.61, 0.62, 0.6]}, "highest_power_factor_over_relaxation_time_1e10_W_per_m_K2_s": {"300 K": 3.1, "600 K": 8.1, "900 K": 13}, "doping_at_that_power_factor_per_cm3": {"300 K": 4e+19, "600 K": 1e+20, "900 K": 2e+20}, "seebeck_coefficient_at_that_power_factor_microvolt_per_K": {"300 K": -134, "600 K": -142, "900 K": -154}, "gap_of_these_bands_eV": 3.11}, "structure": {"cell": {"a": 5.957, "b": 5.045, "c": 14.485, "beta": 110.81}, "sites": [["Ba", "4e", 0.1523, 0.1885, 0.1619], ["Te", "4e", 0.4163, 0.2492, 0.4329], ["O", "4e", 0.1089, 0.1438, 0.3529], ["O", "4e", 0.286, 0.5687, 0.4744], ["O", "4e", 0.3912, 0.0746, 0.5537], ["O", "4e", 0.4911, 0.1303, 0.827]], "relaxed_in": "r²SCAN", "starting_structure": "a measured one from the Crystallography Open Database"}, "ground_state": {"method": "r²SCAN", "program": "dft", "energy_above_hull_meV_per_atom": 0, "magnetic_order": "none"}, "notes_on_the_results": {"notes": ["The bands have a gap of 3.11 eV, against a gap of 3.10 eV without spin–orbit coupling.", "The sums count the calculated bands' states within 1.2 eV of the band edges, with BoltzTraP2's limit on the Fermi function's argument (fd._FD_XMAX) set to 60. For the second set, our script finds the mean squared velocity at each energy in bins of 0.005 meV, on up to eight randomly shifted k-meshes.", "BoltzTraP2 interpolated the bands from 737 k-points that symmetry leaves distinct, and misses further points near the edges by about 1 meV. The crystal's lattice planes lie up to 13.5 Å apart, so each k-point near a band edge was put on a line of 16 across the zone, at right angles to those planes. As a check, the sums were repeated with lines of half as many, and with a Fourier series that is smoother from one line to the next, each time with other random shifts. That changes the given tables of Seebeck coefficients and conductivities by 4% or less, with a coefficient's size taken as at least 86 μV/K and at most 500."]}, "run_times": {"this_property": ["r²SCAN+SOC single point with band energies, 3 runs (24 atoms, 24 k-points): from 32 s (bands at 33 k-points) to 61 s (bands at 89 k-points) on 16 vCPUs (AMD EPYC), summing to 2.1 min.", "r²SCAN+SOC single point with band energies, 3 runs (24 atoms, 24 k-points): from 97 s (bands at 201 k-points) to 6.3 min (bands at 202 k-points) on 16 vCPUs, summing to 9.7 min.", "BoltzTraP2, band interpolation and Boltzmann transport, 3 runs (24 atoms, 18 bands): from 22 s (373 irreducible k-points) to 39 s (737 irreducible k-points) on 4 vCPUs (Intel Xeon), summing to 98 s.", "Together these used 3.3 vCPU-hours."]}}